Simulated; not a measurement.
{"formula": "CuNbO3", "space_group": "P2_1/c", "property": "spin–orbit splittings at the band edges", "method": {"name": "r²SCAN with spin–orbit coupling", "program": "dft", "known_error": "In our tests on 11 semiconductors with no atom heavier than tellurium, r²SCAN's split-off energies were typically 5% under the measured ones (in Carrier and Wei, arXiv:cond-mat/0403409), while its gaps are usually too narrow, and its spin splittings have had only one test against measurement (Sakano et al., arXiv:1205.3005)."}, "notes": ["The bands, and so the gap, were made self-consistent with spin–orbit coupling, with no atom moved.", "The crystal has an inversion, which with time reversal keeps every level twofold, so no band's spins are split.", "Coordinates of k are in the reciprocal axes of the conventional cell.", "The remaining notes are on the crystal's structure and ground state.", "A real form can lie above another if it is made at high pressure or temperature. DFT can also misrank two forms, as r²SCAN puts rutile above anatase, and hcp Co above bcc.", "r²SCAN binds monovalent Cu in oxides too weakly against divalent Cu and the metal, by about 0.1 eV for each Cu atom in our test against measurement. So it makes Cu₂O unstable against CuO and Cu, though the real one is stable.", "r²SCAN puts Cu's and Ag's filled d levels too high, so such a compound's gap is typically 0.8 to 1.5 eV too narrow, and can close."], "caution": "The crystal's structure or ground state is in some doubt; see the notes after the results.", "structure": {"cell": {"a": 5.65, "b": 5.115, "c": 7.685, "beta": 95.35}, "sites": [["Cu", "4e", 0.2403, 0.2303, 0.0025], ["Nb", "4e", 0.2584, 0.7321, 0.2815], ["O", "4e", 0.0527, 0.0646, 0.8079], ["O", "4e", 0.247, 0.6215, 0.0056], ["O", "4e", 0.437, 0.0549, 0.1917]], "relaxed_in": "r²SCAN", "starting_structure": "a measured one from the Crystallography Open Database"}, "values": {"r²SCAN_gap_without_the_coupling_eV": 0.82, "r²SCAN_gap_with_the_coupling_eV": 0.81, "valence_top_at": "near k = (0, 0.47, 0)", "conduction_bottom_at": "Γ", "valence_spin_splitting_meV": 0, "valence_spin_splitting_coefficient_α_eV_Å": 0, "conduction_spin_splitting_meV": 0, "conduction_spin_splitting_coefficient_α_eV_Å": 0}, "measured": ["Measured on CuNbO3 (phase not stated): band gap 2.0 eV (approximate).", "Measured on CuNbO3 (C2/m): band gap 2.0 eV (approximate value).", "Measured on NbCuO3 (C2/m): band gap 2.0 eV."], "ground_state": {"method": "r²SCAN", "program": "dft", "energy_above_hull_meV_per_atom": 73, "magnetic_order": "none"}, "notes_on_the_results": {"notes": ["Without the coupling, neither edge is a threefold level that lies clear of the other bands, so no split-off energy is given.", "The remaining notes are on the crystal's structure and ground state.", "The crystal's relaxation began in space group Pc with 20 atoms in the primitive cell, and ended within 0.03 Å of the higher symmetry of space group P2_1/c.", "Another structure of this formula, a measured one (COD 1530352) in space group C2/m, lies 41 meV per atom below the crystal."]}, "run_times": {"this_property": ["r²SCAN+SOC single point with band energies (20 atoms, 72 k-points, with a search for the band edges): 14 min on 16 vCPUs (AMD EPYC)."]}}